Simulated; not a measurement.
{"film": "amorphous In–Al–Zn oxide (In:Al:Zn = 3:1:2)", "defect": "an oxygen vacancy", "series": "Oxygen vacancies in amorphous In–Al–Zn oxide (In:Al:Zn = 3:1:2), from site to site", "method": "Plane-wave PAW DFT in our DFT code, at the one k-point (¼, ¼, ¼) and at the film's own fixed lattice. r²SCAN found the structures, with the middle of a smooth cutoff at 330 eV in the searches and then at 540 eV. HSE06, DD-PBE0 and HISS are single points at those structures, at 510 eV. DD-PBE0 has 1/ε∞ = 0.274 of exact exchange, by the film's calculated ε∞, and HISS is a double range-separated hybrid. An even number of electrons was relaxed without spin, and then tested for a lower magnetic state in r²SCAN, but in the hybrids only at saddles with a narrow gap. \"HSE06, relaxed\" is no single point, but has each structure converged again in HSE06. At each charge DFT relaxed starting structures about the site, and for a full shell that stayed there a learned potential proposed more. The lowest form at the site was taken, which needn't be the lowest in the cell. Where hops were searched, it then settled, step by step, into any lower minimum that it reaches with its electrons kept, either over less than 0.2 eV or, if that minimum is no hop away, by a way no higher than its lowest hop. Values are for the settled form unless they say otherwise. A vacancy lies at that O site of the perfect film which is left over when all O are matched to those by the least movement, so it can move while trapped electrons stay on some of the same metals. An ionised one often settles at another site, and its main level then includes that move. Annealing, which wasn't done, would let an ionised one find lower sites and the glass close up further about it, and so raise its levels. Where no other start held two electrons, some moved metals or an O by 1 to 3 Å to make room for them, and how fast such a form arises is unknown. A formation energy has the Fermi level at the conduction edge, counts O from ½O₂ and H from ½H₂ at rest, and has Kumagai and Oba's correction for a charge's images. A level (q/q′) is the Fermi level at which those charges tie. Levels are counted from the same method's conduction edge in the perfect cell, with its atoms at rest, so a negative one is in the gap and a positive one in the band. That edge is at Γ, from a 2×2×2 mesh. Electrons that spread over more than a quarter of the atoms are the band's, and give no value. Atoms' shares and charges, lengths and harmonic wavenumbers are r²SCAN's. A free energy adds the ideal gas and three modes for each atom that comes or goes, and no other change in the film's vibrations or edges. To see whether the glass itself had relaxed, each full shell's form was undone, with any missing O put back in the best of up to 25 holes. A form one hop away wasn't, and may include such a gain. It's the end of one of the lowest few hops, and others may end lower. A metal counts as bonded to O and to H within 2.65 and 2.45 Å for In, 2.35 and 2.2 Å for Al and 2.5 and 2.25 Å for Zn. A bond to O is broken or made if it passes that by 0.15 Å on both sides. Coordinates are in Å from the O, the vacant site, the H or the middle of two H.", "film's_making": "The film is modelled by 6 cubic and periodic cells of 154 atoms, with no surface and no hydrogen of their own. They're fully oxidised (In at +3, Al at +3, Zn at +2), so no cation dopes them, and they have no carriers. A learned potential cooled each from a melt, at 30 K/ps from 1,900 to 700 K, at no pressure. Its cations began mixed at random, and cells so small can't show whether they would separate. r²SCAN relaxed the cells to zero pressure, though a cube keeps a shear stress, mostly of 1 to 2 GPa, and aged them: it put a vacancy (neutral, and +2) or a proton at each O, or a hydride beside each metal atom, relaxed, undid that and relaxed again, and kept forms that were over 0.04 eV lower with no O–O or metal–metal bond. A wider search can still find lower ones. A sputtered or ALD film isn't made so, and its structure may differ.", "known_errors": "A random sample of defects was repeated, across some tens of amorphous oxides of In or Sn with various other cations. At the same structures, 34 r²SCAN levels differed in VASP by 0.03 eV, and 70 formation energies by 0.05 (root mean squares; 2 and 4% of the gap). From each method's conduction edge, 136 levels lay on average 0.53 eV higher in r²SCAN than in the RPA with G₀W₀'s edge, and 0.38 higher in HSE06 (20 and 14% of G₀W₀'s gap). DD-PBE0's and HISS's differed from the RPA's by 2 and 4% of it (root mean squares), though their gaps are 19 and 23% wider. None of those was a one-electron level, or that of a hydroxyl's own search. The following tests are of the same methods in amorphous In–Ga–Zn oxides, and not in this film. At 34 sites r²SCAN's search was repeated with twice the effort and another seed. Of their 60 forms, 49 kept their energy within 0.05 eV. Seven came out lower, by up to 0.4 eV (about 30% of r²SCAN's gap), and four higher, by up to 0.75. Forms in five compositions were relaxed again in cells eight times as large, in r²SCAN at the lower cutoff and with no new search. Some bare vacancies then gave their electrons to the band, and fell by 0.4 to 1.5 eV (30% of r²SCAN's gap or more), so the small cell can hold forms that a film wouldn't. They were all three neutral ones whose filled level lay within 0.3 eV of the conduction edge, three of 13 from there to 0.7, and seven of nine at +1 within 0.6, but none of 13 deeper forms. With electrons kept at the defect, 39 levels moved by 0.05 eV (root mean square; 4% of that gap), and 81 formation energies by 0.06, but 20 others, in which more than five atoms move over 0.5 Å, by 0.18 (15%). Where the ionised vacancy barely stays at its site, how far it settles depends on the search. ", "lab_check": "Nothing that this method gives for defects in this film has been checked against measurements. Against six measured amorphous oxides with Sn or Mg, HSE06's gaps were on average 31% too narrow, and HISS's and DD-PBE0's 12 and 15% off (root mean squares). What follows is of the same method in oxides of In, Ga and Zn alone. We found no measured thermodynamic level or formation energy of this defect in an amorphous film, so those and their trends with composition are unchecked. In crystalline ZnO, each method makes the vacancy deep, with no stable +1 charge, as is observed. Its filled level's depth there was 32% (1.0 eV) less than its absorption peak's energy in HSE06, which misses our bar of 0.8 eV, and 9 to 11% less in DD-PBE0 and HISS. With no bar set, 53 neutral vacancies' filled levels in amorphous InGaZnO₄ were compared with the mean optical depths of states in two sorts of transistor, which were put down to vacancies only by comparison with DFT. On average HSE06's were 17 and 31% too shallow, DD-PBE0's 36 and 13% too deep, and HISS's within 15%. HSE06's gap of amorphous InGaZnO₄ is 21% under measured ones, and DD-PBE0's and HISS's are 8 to 9% over.", "cell": {"atoms": "In33 Al11 Zn22 O88", "side_Å": 12.48, "film's_density_g/cm³": 5.88}, "site": "cell 1, site 117 (In3Zn), an O that was chosen at random, apart from its cell's others", "that_O_in_the_perfect_film": {"its_metals_(and_how_many_O_each_has)": "In at 2.10 Å (6 O), In at 2.13 Å (5 O), Zn at 2.13 Å (5 O), In at 2.18 Å (6 O)", "Bader_charge_e": -1.3, "electron's_potential_energy_over_the_mean_at_O_eV": 0.13, "atoms_within_3.5_Å_xyz": "O 0.00 0.00 0.00; In 0.96 0.57 1.78; In -2.06 0.52 0.09; Zn 0.49 1.77 -1.08; In -0.07 -1.79 -1.25; O -1.47 1.77 -1.53; O -2.32 -1.33 -1.01; O 0.81 2.63 0.84; O -1.03 1.43 2.38; O 2.85 0.02 0.83; O 2.25 -1.59 -1.18; O 0.98 -1.30 2.70; O -0.18 -0.81 -3.05; O 2.29 1.36 -1.72; Al 3.04 0.04 -0.93; O -0.08 -3.24 0.18"}, "cell's_gap_eV": {"r²SCAN": 1.4, "HSE06": 2.49, "DD-PBE0": 3.41, "HISS": 3.39, "HSE06, relaxed": 2.54}, "calculated_static_permittivity_in_the_correction": 13.8, "charges": [{"charge": "+2", "starting_structures": "23, of which 23 went to another place or bonding", "has_settled_at_another_O_site": {"its_metals_(and_how_many_O_each_has)": "Zn at 1.98 Å (4 O), Zn at 2.02 Å (5 O), In at 2.13 Å (5 O), In at 2.39 Å (5 O)", "Bader_charge_e": -1.29, "electron's_potential_energy_over_the_mean_at_O_eV": 0.34}, "from_the_chosen_site_Å": 2.76, "film's_change": {"furthest_move": "O by 2.40 Å", "move_over_0.5_Å": "9 O and 5 Zn", "bonds_broken": "2 In–O and 7 Zn–O", "bonds_made": "8 In–O, 1 Al–O and 6 Zn–O"}, "atoms_within_3.5_Å_xyz": "O -0.46 1.10 1.69; In -0.62 -1.19 1.72; Zn 0.06 -0.96 -2.10; O 1.44 -1.36 1.35; Zn 2.30 0.37 0.65; O 1.72 1.79 -0.46; O -1.11 2.06 -1.06; In -2.61 0.73 -0.42; O -1.83 -0.92 -1.92; In 0.14 2.81 0.37; O -2.56 -0.86 0.92; O 1.24 -2.35 -1.60; O -0.74 -3.05 0.57; Al 0.57 1.18 3.14; O 0.97 0.26 -3.25", "formation_energy_eV": {"r²SCAN": 2.26, "HSE06": 2.39, "DD-PBE0": 3.23, "HISS": 3.49, "HSE06, relaxed": 2.45}, "of_which_the_images'_correction_in_r²SCAN_eV": 0.4}, {"charge": "+1", "starting_structures": "3, of which 3 gave electrons to the conduction band", "no_form": "r²SCAN found none here, and the hybrids weren't tried."}, {"charge": "0", "starting_structures": "39, of which 9 gave electrons to the conduction band", "trapped_electrons": {"of_the_highest_filled_level": "In with 5 O has 16% (and gains 0.52 e), In with 4 O has 14% (and gains 0.43 e)", "closest_of_those_metals": "In–In at 3.08 Å, against 3.46 in the perfect film"}, "film's_change": {"furthest_move": "In by 0.23 Å"}, "atoms_within_3.5_Å_xyz": "In 0.82 0.50 1.59; In -1.89 0.43 0.15; Zn 0.54 1.96 -1.11; In -0.08 -1.94 -1.36; O -1.34 1.68 -1.48; O -2.24 -1.37 -1.01; O 0.76 2.66 0.80; O 2.80 0.00 0.78; O 2.21 -1.59 -1.22; O -1.08 1.49 2.43; O 0.99 -1.31 2.66; O 2.27 1.38 -1.72; Al 3.02 0.03 -0.98; O -0.15 -0.83 -3.06; O -0.04 -3.25 0.18", "trapped_electrons'_Kohn–Sham_level_eV": {"r²SCAN": -0.21, "HSE06": -0.63, "DD-PBE0": -1.41, "HISS": -1.0, "HSE06, relaxed": -0.83}, "formation_energy_eV": {"r²SCAN": 3.93, "HSE06": 3.73, "DD-PBE0": 3.82, "HISS": 4.26, "HSE06, relaxed": 3.72}}], "level_(+2/0)_from_the_conduction_edge_eV": {"r²SCAN": 0.83, "HSE06": 0.67, "DD-PBE0": 0.29, "HISS": 0.39, "HSE06, relaxed": 0.64}, "stable_charge_at_the_conduction_edge,_before_any_hop": {"r²SCAN": "+2", "HSE06": "+2", "DD-PBE0": "+2", "HISS": "+2", "HSE06, relaxed": "+2"}, "those_methods_agree_on_it": true, "notes": ["At charge +2, the film doesn't go back once the defect is undone, but in r²SCAN stays 0.73 eV over where it began.", "At charge 0, in r²SCAN, the highest filled level lies over the conduction edge or within 0.3 eV of it, so in a larger cell the band may take its electrons.", "At charge 0, r²SCAN's search found a way under 0.2 eV high on which it gives electrons to the conduction band."], "note_on_the_runs": "A run of rough relaxations has up to four, with the time of all and the steps of the longest.", "run_times": ["rough r²SCAN relaxations of a search, in our DFT code, 36 runs (153 to 154 atoms): 90 to 1,075 s each on 4 vCPUs (AMD EPYC, AMD EPYC 9755, Intel Xeon).", "relaxations with a learned potential, and not DFT (153 atoms): 6 s on one shared H100.", "r²SCAN relaxation and single point, in our DFT code, 4 runs (153 to 154 atoms): 190 to 267 s each on 8 vCPUs (AMD EPYC, AMD EPYC 9755).", "single points in HSE06, DD-PBE0, HISS, with the search for lower states, in our DFT code, 3 runs (153 to 154 atoms): 35 to 41 s each on one H100.", "HSE06 relaxation and single point, in our DFT code, 3 runs (153 to 154 atoms): 22 to 36 s each on one H100.", "the molecule O₂ in each method, in our DFT code (2 atoms): 195 s on 8 vCPUs (AMD EPYC).", "r²SCAN force constants by finite differences, in our DFT code (154 atoms): 234 s on 8 vCPUs (AMD EPYC 9755).", "single points in r²SCAN, HSE06, DD-PBE0, HISS, with the search for lower states, in our DFT code (154 atoms): 97 s on one H100.", "single points in HSE06, with the search for lower states, in our DFT code (154 atoms): 32 s on one H100."]}